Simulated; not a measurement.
{"formula": "ZnTa2O6", "space_group": "P4_2/mnm", "property": "dielectric response", "method": {"name": "r²SCAN perturbation theory, at 0 K", "program": "dft", "known_error": "In our tests against measurements, in r²SCAN, electronic permittivities over 5, in transition metals' compounds, were typically 16% too high (12 crystals), and static ones from 20 to 40 were 16% off (20, mostly measured at room temperature)."}, "notes": ["The indices and the reflectance, at normal incidence, hold well below the gap and above the vibrations, and the polarisability is by Clausius and Mossotti's relation. A single permittivity is a mean over directions, and the single index and the reflectance follow from the mean electronic permittivity. The principal indices are listed lowest first, and the birefringence is their spread.", "Tensors have x along a and y in the plane of a and b, and a Born tensor is that of the atom at its site's listed position, with a row for each direction of the field. An element's sites are numbered in the structure's order.", "The listed frequencies are harmonic, at Γ and transverse, with each degenerate set given once. Stability away from Γ wasn't calculated.", "The values leave out spin–orbit coupling.", "The remaining notes are on the crystal's structure and ground state.", "In a wide-gap oxide of Ti, V, Nb, Ta, Mo or W, the gap in r²SCAN is typically 0 to 15% below the measured edge of absorption, by our tests."], "values": {"static_permittivity": 39.3, "electronic_permittivity": 5.1, "ionic_permittivity": 34.2, "refractive_index": 2.26, "principal_refractive_indices": [2.232, 2.232, 2.311], "birefringence": 0.079, "reflectance_below_the_gap": 0.149, "electronic_polarisability_Å3_per_formula_unit": 14.2, "static_permittivity_tensor": [[40.1, 0, 0], [0, 40.1, 0], [0, 0, 37.7]], "electronic_permittivity_tensor": [[4.98, 0, 0], [0, 4.98, 0], [0, 0, 5.34]], "born_charges_e": [{"site": "Zn", "mean": 2.65, "tensor": [[2.57, 0.28, 0], [0.28, 2.57, 0], [0, 0, 2.81]]}, {"site": "Ta", "mean": 7.3, "tensor": [[7.06, 0.82, 0], [0.82, 7.06, 0], [0, 0, 7.78]]}, {"site": "O1", "mean": -2.69, "tensor": [[-2.01, -0.77, 0], [-0.77, -2.01, 0], [0, 0, -4.04]]}, {"site": "O2", "mean": -2.97, "tensor": [[-3.16, -1.82, 0.85], [-1.82, -3.16, 0.85], [0.75, 0.75, -2.57]]}], "infrared_active_frequencies_cm-1": [95, 156, 204, 208, 224, 264, 307, 421, 504, 547, 563, 866], "permittivity_that_each_adds": [0.68, 4.18, 14.6, 2.13, 1.15, 8.46, 0.02, 0.2, 1.95, 0.19, 0.64, 0.02], "other_optical_frequencies_cm-1": [28, 107, 132, 167, 195, 209, 224, 229, 231, 240, 323, 380, 403, 409, 431, 445, 451, 513, 567, 626, 640, 678, 678, 703, 890], "highest_polar_longitudinal_frequency_cm-1": 881}, "measured": ["Measured on ZnTa2O6 (Pbcn): static permittivity 38 (ceramic, microwave frequency).", "Measured on ZnTa2O6 (Pbcn): static permittivity 37.6 (ceramic, microwave frequency)."], "structure": {"cell": {"a": 4.739, "c": 9.189}, "sites": [["Zn", "2a", 0, 0, 0], ["Ta", "4e", 0, 0, 0.332], ["O", "4f", 0.3109, 0.3109, 0], ["O", "8j", 0.2957, 0.2957, 0.323]], "relaxed_in": "r²SCAN", "starting_structure": "a calculated one from the Materials Cloud three-dimensional crystals database, as copied in the data set Massive Atomic Diversity"}, "ground_state": {"method": "r²SCAN", "program": "dft", "energy_above_hull_meV_per_atom": 7, "magnetic_order": "none"}, "notes_on_the_results": {"notes": ["Of the 34.2 that the ions add to the mean permittivity, 14.6 comes from the vibration at 204 cm⁻¹ (kinetic energy 73% O and 23% Ta), 8.46 from that at 264 cm⁻¹ (71% O and 26% Ta) and 4.18 from that at 156 cm⁻¹ (80% Zn and 11% O). The lowest vibration that adds 0.1 or more is at 95 cm⁻¹ (78% Zn and 21% Ta), and adds 0.68. The polar vibrations' mean frequency, weighted by what each adds and taken over inverse squares, is 206 cm⁻¹.", "The lowest optical vibration's kinetic energy is 99% Ta, and the highest one's 99% O.", "The structure's symmetry forbids piezoelectricity.", "The remaining notes are on the crystal's structure and ground state.", "The crystal lies 7 meV per atom above another structure of this formula, a measured one (COD 2002311) in space group Pbcn."]}, "run_times": {"this_property": ["r²SCAN DFPT Γ-point phonons, permittivity and Born charges with their ground state (18 atoms, 75 k-points, 144-point k-mesh for the field's response in a reduced basis): 97 s on 16 vCPUs (AMD EPYC)."]}}